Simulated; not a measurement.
{"formula": "Ba3SrN2F2", "space_group": "Cm", "property": "lattice thermal conductivity", "of": {"temperature_K": 600}, "method": {"name": "the phonons' Boltzmann equation with three-phonon, four-phonon and isotope scattering, and wave-like tunnelling between branches, on forces from r²SCAN", "program": "The DFT code, phono3py 4.13 and FourPhonon 1.3, with our own scripts for the force constants", "known_error": "In our tests near 300 K, some in PBEsol, crystals that were too anharmonic for this method or had imaginary modes came out at 0.3 to 4 times the measured value."}, "notes": ["Ba and Sr are ordered here on sites with like surroundings, over which a real sample may mix them at random. The conductivity is the ordered model's. Scattering by disorder is left out, so the disordered alloy's may be several times lower, above all where it mixes unlike masses.", "An element's sites are numbered in the order in which the structure lists them.", "Wavevectors q are in the reciprocal axes of the conventional cell.", "The remaining notes are on the crystal's structure and ground state.", "The gap in r²SCAN is typically 20 to 30% too narrow, by our tests."], "caution": "Some of these results are doubtful; see the notes after them.", "structure": {"cell": {"a": 13.252, "b": 3.918, "c": 6.832, "beta": 99.78}, "sites": [["Ba", "2a", 0, 0, 0], ["Ba", "2a", 0.2276, 0, 0.7363], ["Ba", "2a", 0.4973, 0, 0.4917], ["Sr", "2a", 0.7211, 0, 0.2358], ["N", "2a", 0.1115, 0, 0.3585], ["N", "2a", 0.6103, 0, 0.8665], ["F", "2a", 0.3428, 0, 0.1334], ["F", "2a", 0.8486, 0, 0.5698]], "relaxed_in": "r²SCAN", "starting_structure": "a calculated one, made by putting other elements into a structure from the Materials Project or the Crystallography Open Database and relaxing it with the learned potential PET-OMat"}, "values": {"conductivity_W_per_m_K": null}, "ground_state": {"method": "r²SCAN", "program": "dft", "energy_above_hull_meV_per_atom": 3, "magnetic_order": "none"}, "notes_on_the_results": {"notes": ["The conductivity isn't settled, since at 600 K the calculated widths of its phonons are on average 30.0% of their frequencies, counting none as over 100%, and we trust this perturbation theory only up to 8%. Without four-phonon scattering, whose calculated rates are unsure once they are so high, the mean width would be 13.8%. The fitted force constants give no imaginary phonon.", "The solution itself came to 0.81 W/(m K), as a mean over directions. That and the figures below may be far off, and count as no values. In our tests, crystals that were too anharmonic mostly came out at 0.4 to 0.9 times their measured conductivities, but CuI at 4 times. The force constants were fitted to the forces in 178 randomly displaced supercells, with Born charges found by perturbation theory with r²SCAN.", "By direction, the solution came to 0.48 W/(m K) along a, 1.00 along b and 0.96 along c, and its principal values are 0.47, 0.96 and 1.00. The lowest lies 1° from the normal to b and c.", "The heat capacity is 1.87 MJ/(m³ K). In displacements as large as classical thermal motion's, the cubic forces are 29% of the harmonic ones. The strongest bonds set that figure, which says little of a loosely held atom. Over all the modes, most of which carry little heat, the phonons' widths are on average 30.0% of their frequencies, and would be 13.8% without four-phonon scattering. Four-phonon collisions make 23% of the scattering of those that carry the heat.", "Half of the heat is carried by phonons below 54 cm⁻¹, and nine tenths below 359, in a spectrum that reaches 456. Half is carried by free paths of over 1.3 nm, in modes that hold 3.7% of the heat capacity. Half is carried by phonons that are faster than 2.0 km/s, and half by those that live longer than 0.85 ps. These medians follow whichever modes still carry the heat, so more scattering can raise them. Those figures are of the mean over directions. In the worst one, half of the heat is carried by modes that hold 0.35% of the heat capacity, and the carriers' velocities have a median component that way of 1.4 km/s, and their lifetimes a median of 2.0 ps. In the best, those are 3.3%, 1.7 km/s and 0.68 ps.", "By frequency, in steps of 50 cm⁻¹ from zero, the shares of the heat are 46, 24, 3, 1, 2, 6, 7 and 8%, with 3% above 400. By branch, counted from the lowest at each wavevector, the first 6 carry 14, 23, 20, 4, 3 and 3%, and the other 18 together 34%.", "These are the 8 modes with the largest shares of the heat on this mesh of 1,350 wavevectors, each with its number of equivalent wavevectors, its frequency, speed and lifetime, and their joint share: branch 3 at q = (0, 1/15, 1/9), ×4, 33 cm⁻¹, 4.1 km/s, 3.9 ps, 1.9%; branch 3 at q = (0, 0, 1/9), ×2, 23 cm⁻¹, 4.1 km/s, 6.3 ps, 1.8%; branch 3 at q = (0, 1/15, 0), ×2, 24 cm⁻¹, 4.1 km/s, 5.8 ps, 1.8%; branch 3 at q = (1/5, 0, 0), ×2, 19 cm⁻¹, 3.7 km/s, 8.0 ps, 1.7%; branch 2 at q = (0, 0, 1/9), ×2, 12 cm⁻¹, 2.2 km/s, 18 ps, 1.5%; branch 2 at q = (1/5, 1/15, 0), ×4, 17 cm⁻¹, 2.1 km/s, 8.9 ps, 1.1%; branch 3 at q = (1/5, 0, −1/9), ×2, 26 cm⁻¹, 3.7 km/s, 4.1 ps, 0.9%; branch 1 at q = (1/5, 1/15, 0), ×4, 15 cm⁻¹, 2.1 km/s, 5.5 ps, 0.7%. The modes nearest Γ also stand for the longer waves that the mesh misses, so their shares, and those of the lowest frequencies, depend on the mesh. The four-phonon rates are sampled at random, so the lifetime and share of a mode that is scattered mostly that way can be far off.", "It would be 18% higher without four-phonon scattering, the same with one isotope of each element, and the same by relaxation times, which treat every collision as resisting the flow. Tunnelling between modes gives 52% of it, or 0.42 W/(m K), which is left out of the shares of the heat above. Our own correction for the longest sound waves, which phono3py's mesh samples poorly, gives 4% of the conductivity. In grains of 100 nm, whose walls scatter every phonon, it is 0.79 W/(m K), or 98% as much. That includes 0.43 W/(m K) of tunnelling, which was calculated again with the walls' scattering added to the modes' widths. Of the heat in those grains, tunnelling aside, half is carried below 58 cm⁻¹ and nine tenths below 361, and the lowest three branches carry 54%. With tunnelling, the conductivity within such a grain is 0.47 W/(m K) along a, 0.98 along b and 0.93 along c. Tunnelling isn't calculated again for the mean values without four-phonon scattering and with one isotope of each element, but is held at 0.42 W/(m K).", "By the fitted force constants, the lowest optical mode at Γ is 62 cm⁻¹, moving the atoms mostly along b, with 98% of its kinetic energy on Ba (56% on Ba1 and 42% on Ba2); and the lowest mode of the waves that double the cell, at the zone-boundary point q = (1, 0, 0), is 24 cm⁻¹, moving the atoms mostly along c, with 82% of its kinetic energy on Ba (37% on Ba1 and 24% on Ba3) and 10% on Sr. Under 40 cm⁻¹ the fit can be off by tens of cm⁻¹, and can hide a weak instability. A mode can be low because its atoms are heavy, so these shares needn't show which atom is held most loosely.", "At 600 K its phonons are strongly damped. Heat then also shifts their frequencies, which is left out, and can change the value by a third or more.", "A separate calculation of its harmonic spectrum, by frozen waves, found no imaginary mode at its own wavevectors."]}, "run_times": {"this_property": ["Drawing of randomly displaced supercells: 2 s on 4 vCPUs (AMD EPYC).", "r²SCAN single point, 100 runs: from 7 s (40 atoms, 2×2×2 k-mesh) to 23 s (40 atoms, 3×3×3 k-mesh) on 16 vCPUs, summing to 18 min.", "r²SCAN single point, 82 runs: from 13 s (24 atoms, 12 k-points) to 31 s (32 atoms, 12 k-points) on 4 vCPUs (AMD EPYC), summing to 29 min.", "r²SCAN DFPT permittivity and Born charges with their ground state (8 atoms, 128 k-points, further k-points of its own for the field's response): 20 s on 16 vCPUs (AMD EPYC).", "phono3py and FourPhonon, phonon Boltzmann transport with three-phonon scattering and randomly sampled four-phonon processes, after a fit of force constants to given forces (8 atoms, 1,350 three-phonon q-points): 6.5 min on 16 vCPUs (AMD EPYC).", "Together these used 8.5 vCPU-hours."]}}